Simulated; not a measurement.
{"formula": "NiMnIO6", "space_group": "C2/c", "property": "Bader charges", "method": {"name": "r²SCAN+U (U = 2.4 eV on Ni and 1.7 eV on Mn), with Bader's analysis of the density", "program": "our DFT code", "known_error": "In our tests on over 100 crystals, our DFT code's and VASP's mean charges of an element differed by 0.01 e in the median, and by about 0.3 e at most, in perchlorates, where our DFT code's match a calculation with all the electrons."}, "notes": ["A Bader charge is not an oxidation state: in a salt it's usually smaller, and in an alloy it also counts how the atoms share the space.", "Our own script averages the atoms' charges, and gives any maximum of the density on a bond between two like atoms of a non-metal or metalloid to those atoms.", "The values leave out spin–orbit coupling.", "The remaining notes are on the crystal's structure and ground state.", "In our tests on oxides, the gap in r²SCAN with a U missed measured ones by 0.5 eV on average, and was about as often too wide as too narrow.", "r²SCAN+U can choose the wrong magnetic order, or give one to a crystal that really has none.", "With a U, an order of the d orbitals can distort a crystal far more than it really does."], "caution": "The crystal's structure or ground state is in some doubt; see the notes after the results.", "values": {"mean_charges_e": {"Ni": 1.38, "Mn": 1.89, "I": 3.61, "O": -1.15}, "mean_basin_volumes_Å3": {"Ni": 8.2, "Mn": 8.6, "I": 8.4, "O": 11.9}}, "structure": {"cell": {"a": 5.006, "b": 8.742, "c": 8.825, "beta": 92.15}, "sites": [["Ni", "4e", 0, 0.3451, 0.25], ["Mn", "4a", 0, 0, 0], ["I", "4e", 0, 0.6785, 0.25], ["O", "8f", 0.1605, 0.4808, 0.8705], ["O", "8f", 0.1624, 0.1645, 0.872], ["O", "8f", 0.1985, 0.1807, 0.3655]], "relaxed_in": "r²SCAN+U (U = 2.4 eV on Ni and 1.7 eV on Mn)", "starting_structure": "a calculated one from the Alexandria database"}, "ground_state": {"method": "r²SCAN+U", "program": "our DFT code", "energy_above_hull_meV_per_atom": 79, "magnetic_order": "ferromagnetic", "kind_of_order_is_decided_in_this_method": false}, "notes_on_the_results": {"notes": ["The remaining notes are on the crystal's structure and ground state.", "The crystal's relaxation began in space group P-31c with 18 atoms in the primitive cell, and didn't keep that symmetry.", "The magnetic order is undecided, since the lowest states are too close to rank with confidence.", "The gap depends on the order: in r²SCAN+U and on the same k-points, another state, with opposed spins and no net moment, has a gap of 0.57 eV."]}, "run_times": {"this_property": ["Our DFT code, r²SCAN+U single point with Bader charges (36 atoms, 300 k-points, spin-polarised): 4.5 min on 16 vCPUs (Intel Xeon)."]}}